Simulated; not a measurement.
{"formula": "Al9Si2O16(BO3)", "space_group": "Cm", "property": "band gap under pressure", "method": {"name": "r²SCAN, from cells of slightly less and more volume with the shape and atoms relaxed, at 0 K", "program": "dft", "known_error": "In our tests of r²SCAN on nine mostly stiff crystals without moments, the gap's dE/d ln V was on average 1.0 eV from the measured one and its dE/dP 7 meV per GPa, though a soft crystal's error per GPa can be many times that."}, "notes": ["The remaining notes are on the crystal's structure and ground state.", "The gap in r²SCAN is typically 20 to 30% too narrow, by our tests."], "values": {"gap_slope_with_pressure_meV_per_GPa": 33.5, "gap_slope_with_log_volume_eV": -5.61, "least_direct_gap_slope_with_log_volume_eV": -5.64, "hydrostatic_bulk_modulus_GPa": 168}, "structure": {"cell": {"a": 14.981, "b": 5.745, "c": 7.605, "beta": 92.49}, "sites": [["Al", "2a", 0, 0, 0], ["Al", "2a", 0.0448, 0, 0.6464], ["Al", "2a", 0.1971, 0, 0.9845], ["Al", "2a", 0.309, 0, 0.4632], ["Al", "2a", 0.5414, 0, 0.643], ["Al", "4b", 0.1243, 0.2432, 0.3139], ["Al", "4b", 0.3637, 0.2472, 0.7969], ["Si", "2a", 0.4507, 0, 0.1424], ["Si", "2a", 0.6962, 0, 0.9706], ["B", "2a", 0.7701, 0, 0.5111], ["O", "2a", 0.0599, 0, 0.2047], ["O", "2a", 0.0966, 0, 0.8592], ["O", "2a", 0.197, 0, 0.3887], ["O", "2a", 0.2909, 0, 0.8582], ["O", "2a", 0.3799, 0, 0.2914], ["O", "2a", 0.4264, 0, 0.6912], ["O", "2a", 0.5539, 0, 0.2223], ["O", "2a", 0.6158, 0, 0.8258], ["O", "2a", 0.696, 0, 0.4016], ["O", "2a", 0.7934, 0, 0.8804], ["O", "2a", 0.9412, 0, 0.7556], ["O", "4b", 0.0603, 0.2471, 0.5225], ["O", "4b", 0.1942, 0.269, 0.0966], ["O", "4b", 0.308, 0.2905, 0.5681], ["O", "4b", 0.4374, 0.23, 0.0128]], "relaxed_in": "r²SCAN", "starting_structure": "a calculated one from the Materials Project"}, "ground_state": {"method": "r²SCAN", "program": "dft", "energy_above_hull_meV_per_atom": 12, "band_gap_eV": 5.67, "magnetic_order": "none"}, "notes_on_the_results": {"notes": ["With 2% less and more volume (steps of 0.02 in ln V), and the shape and atoms relaxed, the pressure changes by +3.48 and −3.23 GPa, which is a bulk modulus of 168 GPa. Each 1% of volume changes a by 0.42%, b by 0.16% and c by 0.41%, and the angles too.", "The r²SCAN gap changes by +113 meV when squeezed and by −112 meV when stretched, so dE/d ln V is −5.61 eV and dE/dP is 33.5 meV per GPa.", "The least direct gap changes by +113 meV when squeezed and by −113 meV when stretched, so its dE/d ln V is −5.64 eV and its dE/dP is 33.7 meV per GPa."]}, "run_times": {"this_property": ["r²SCAN relaxation in a fixed cell, 7 runs (31 atoms, 120 k-points): from 32 s (2 steps) to 53 s (6 steps) on 16 vCPUs (AMD EPYC), summing to 4.9 min.", "r²SCAN single point with band energies, 3 runs (31 atoms, 36 k-points, bands at 43 k-points): 14 to 17 s each on 16 vCPUs (AMD EPYC), summing to 47 s.", "Together these used 91 vCPU-minutes."]}}